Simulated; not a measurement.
{"formula": "BaPr2Ti3O10", "space_group": "Cmcm", "property": "electric field gradients and quadrupole couplings", "method": {"name": "r²SCAN", "program": "our DFT code", "known_error": "In our tests on 74 crystals, 83 quadrupole couplings of various elements lay typically 10% from the measured ones, and within 25% four times in five, though small ones can be far off."}, "notes": ["The gradients are for atoms at rest. Vzz is the tensor's principal value of largest size. A coupling is the size of eQVzz/h, for the isotope's tabulated quadrupole moment Q (Stone, IAEA, INDC(NDS)-0833, 2021). A site's number counts its element's sites in the structure's order.", "Any hyperfine field from the 4f moments of Pr is left out.", "The remaining notes are on the crystal's structure and ground state.", "Pr is calculated as trivalent, with its 4f electrons held in the core, so their moment and levels are left out. Its PAW file is pslibrary's, regenerated with an added f projector that was set by agreement with VASP.", "Pr's filled 4f level can really lie above the anions' bands, and narrow the gap greatly.", "The gap in r²SCAN is usually too narrow, unless a real 4f level lies inside it."], "caution": "Some of these results are doubtful; see the notes after them.", "structure": {"cell": {"a": 3.906, "b": 28.292, "c": 7.654}, "sites": [["Ba", "4c", 0, 0.2583, 0.25], ["Pr", "4c", 0, 0.4271, 0.25], ["Pr", "4c", 0, 0.5799, 0.25], ["Ti", "4a", 0, 0, 0], ["Ti", "8f", 0, 0.1468, 0.505], ["O", "4b", 0, 0.5, 0], ["O", "4c", 0, 0.1456, 0.25], ["O", "4c", 0, 0.8759, 0.25], ["O", "4c", 0, 0.9852, 0.25], ["O", "8f", 0, 0.0668, 0.0459], ["O", "8f", 0, 0.2077, 0.5443], ["O", "8f", 0, 0.3679, 0.0072]], "relaxed_in": "r²SCAN", "starting_structure": "a calculated one from the Materials Project"}, "values": {"sites": {"Ba": {"Vzz_1e21_V_per_m2": -17.9, "asymmetry": 0.38, "isotope": "137Ba", "quadrupole_coupling_size_MHz": 102, "highest_NQR_line_MHz": 52.2}, "Pr1": {"Vzz_1e21_V_per_m2": null}, "Pr2": {"Vzz_1e21_V_per_m2": null}, "Ti1": {"Vzz_1e21_V_per_m2": -3.33, "asymmetry": 0.08, "Vzz_axis": "towards a neighbouring O", "isotope": "49Ti", "quadrupole_coupling_size_MHz": 19.9, "highest_NQR_line_MHz": 4.26}, "Ti2": {"Vzz_1e21_V_per_m2": 1.81, "asymmetry": 0.68, "Vzz_axis": "along a", "isotope": "49Ti", "quadrupole_coupling_size_MHz": 10.8, "highest_NQR_line_MHz": 2.21}, "O1": {"Vzz_1e21_V_per_m2": -0.83, "asymmetry": 0.03, "isotope": "17O", "quadrupole_coupling_size_MHz": 0.515, "highest_NQR_line_MHz": 0.154}, "O2": {"Vzz_1e21_V_per_m2": -1.45, "asymmetry": 0.79, "isotope": "17O", "quadrupole_coupling_size_MHz": 0.895, "highest_NQR_line_MHz": 0.245}, "O3": {"Vzz_1e21_V_per_m2": 2.46, "asymmetry": 0.16, "isotope": "17O", "quadrupole_coupling_size_MHz": 1.52, "highest_NQR_line_MHz": 0.454}, "O4": {"Vzz_1e21_V_per_m2": -1.43, "asymmetry": 0.84, "isotope": "17O", "quadrupole_coupling_size_MHz": 0.888, "highest_NQR_line_MHz": 0.241}, "O5": {"Vzz_1e21_V_per_m2": -0.25, "asymmetry": 0.75, "isotope": "17O", "quadrupole_coupling_size_MHz": 0.155, "highest_NQR_line_MHz": 0.043}, "O6": {"Vzz_1e21_V_per_m2": -1.05, "asymmetry": 0.61, "isotope": "17O", "quadrupole_coupling_size_MHz": 0.649, "highest_NQR_line_MHz": 0.183}, "O7": {"Vzz_1e21_V_per_m2": 2.55, "asymmetry": 0.35, "isotope": "17O", "quadrupole_coupling_size_MHz": 1.58, "highest_NQR_line_MHz": 0.464}}}, "ground_state": {"method": "r²SCAN", "program": "our DFT code", "energy_above_hull_meV_per_atom": 4, "magnetic_order_without_4f_moments": "none"}, "notes_on_the_results": {"notes": ["In 10²¹ V/m², Vzz comes out as +15.3 (asymmetry 0.21) at Pr1 and +18.8 (asymmetry 0.02) at Pr2. That isn't given as a value, since the 4f electrons are frozen as a round shell, which leaves out their own gradient.", "Where the asymmetry is near 1, Vzz's sign and axis say little."]}, "run_times": {"this_property": ["Our DFT code, r²SCAN single point with electric field gradients (32 atoms, 120 k-points): 20 s on 16 vCPUs (AMD EPYC)."]}}